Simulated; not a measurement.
{"formula": "BaGeOF4", "space_group": "Pbcm", "property": "point defect", "of": {"defect": "K on Ba's site"}, "method": {"name": "r²SCAN supercell at one k-point, searched from several starting structures in PBEsol, corrected for its size, and set against HSE06's band edges", "program": "VASP 6.6.1, with our DFT code for the band edges and the permittivity, and pydefect 0.10.1 for the correction", "known_error": "Twenty-four acceptors' levels were 0.26 eV from measured ones on average, and mostly too deep, and localised holes were up to 0.8 eV too deep; formation energies were 0.5 eV off for Schottky and Frenkel pairs, nearly all in halides, and a like calculation of neutral oxygen vacancies was 0.8 eV off."}, "notes": ["Charges from +1 to −1 were calculated, in a supercell of 112 atoms whose images lie 10.7 Å apart. There, at one mean-value k-point, away from Γ, VASP relaxed eight defect structures with PBEsol, and then, with r²SCAN, the best at each charge that the defect held. A relaxation stops, often at its first step in the second functional, once it is predicted to gain under 4 meV more in the first or 8 meV in the second, and that gain is counted. One that runs out of steps may have up to 50 meV left. The size correction (after Kumagai and Oba) uses a static permittivity of 8.7 to 11.4 by axis.", "The remaining notes are on the crystal's structure and ground state.", "The gap of a halide in r²SCAN is typically 25 to 35% too narrow, by our tests."], "caution": "Some of these results are doubtful; see the notes after them.", "values": {"host_band_gap_eV": 6.28, "stable_charges": [0, -1], "further_charges_may_be_stable": true, "transition_levels": [{"charges": "0/-1", "above_valence_band_eV": 1.73, "below_conduction_band_eV": 4.55, "kind": "hole localised at the defect"}], "formation_energy_with_fermi_level_at_valence_band_top_eV": {"0": 1.51, "-1": 3.24}, "formation_energy_with_fermi_level_in_mid_gap_eV": 0.1, "growth_for_these_energies": {"favours_the_defect": "most", "chemical_potentials_from_elements_at_0_K_eV": {"K": -3.67, "Ba": -7.3}, "in_equilibrium_with": ["O₂ gas at 1000 K and 1 bar", "solid GeO₂ from the Materials Project", "solid BaGeF₆ from the Materials Project", "solid K₂GeF₆ from the Materials Project"]}, "unpaired_electrons": {"0": 1, "-1": 0}, "capture_of_a_carrier": {"charge_before": 0, "captures": "electron", "zero_phonon_line_eV": 4.55, "relaxation_energy_eV": 1.61, "mean_phonon_energy_meV": 53, "huang_rhys_factor": 30.5, "classical_barrier_to_nonradiative_capture_eV": 1.33, "emission_peak_if_radiative_eV": 2.94, "emission_width_at_300_K_eV": 0.78}}, "structure": {"cell": {"a": 5.304, "b": 13.34, "c": 5.34}, "sites": [["Ba", "4d", 0.2362, 0.1008, 0.25], ["Ge", "4d", 0.1994, 0.8234, 0.25], ["O", "4c", 0.941, 0.25, 0], ["F", "4d", 0.0809, 0.4093, 0.25], ["F", "4d", 0.4902, 0.2689, 0.25], ["F", "8e", 0.321, 0.5837, 0.517]], "relaxed_in": "r²SCAN", "starting_structure": "a guess, made by putting other elements into another crystal's structure, and relaxing or resizing it with learned potentials"}, "ground_state": {"method": "r²SCAN", "program": "our DFT code", "energy_above_hull_meV_per_atom": 0, "magnetic_order": "none"}, "notes_on_the_results": {"notes": ["Aligned by the mean electrostatic potential, HSE06's valence-band top lies 0.88 eV below r²SCAN's, and its conduction-band bottom 0.40 eV above r²SCAN's, whose gap is 5.00 eV with the supercell's settings. Unless it is said below, a deep level stays put while those edges move, so its depth changes by that edge's shift.", "At the level (0/−1) the hole is localised on a single O (one with 1 Ba, 2 Ge and 1 K neighbours). Its energy is taken from the orbital that it empties, in the distorted cell with that orbital filled, since r²SCAN would spread it out, and moves with the valence-band top from r²SCAN to HSE06. It isn't known whether the defect can turn positive, since no starting structure put a second hole into the first one's distortion.", "At a charge of −1, it has 8 F at 2.63 to 3.14 Å and 2 O at 2.93 Å, where Ba had 8 F at 2.62 to 3.06 Å and 2 O at 2.86 Å. At a charge of 0 the defect has the localised hole. 79% of its orbital is on one O. The O's 2 bonds to Ge, of 1.81 Å, lengthen by 0.11 Å, its bond to Ba, of 2.80 Å, lengthens by 0.18 Å, and its bond to K, of 2.93 Å, lengthens by 0.16 Å.", "At a charge of 0 the defect can capture an electron from the conduction-band bottom, which frees 4.55 eV. The atoms then move, by 3.5 amu^½ Å in mass-weighted distance, and give 1.61 eV to phonons, so the emission peaks at 2.94 eV. Of that relaxation, 0.46 eV is the correction for the cell's size, mostly for the ions' polarisation beyond it. The motion and its forces are only those within the cell. By the forces that set off that motion, the phonons' mean energy is 53 meV, and so the Huang–Rhys factor is 31. That makes the band 0.69 eV wide at half its height in the cold, and 0.78 eV at 300 K. The two states' parabolas cross 1.3 eV up, which is the classical barrier to capture without light. Any error in HSE06's gap passes into these energies. Stiff modes rule the phonons' mean energy, so the Huang–Rhys factor is a lower bound. The electron is taken from its band's edge, though by this method it first traps itself in this crystal, by 1.03 eV, which would lower the zero-phonon line by as much. In our tests in GaN, this method's emission peaks were 0.15 to 0.9 eV too low.", "By this method a hole also traps itself in the perfect crystal, by 1.08 eV, so no more than the rest of its depth binds it to the defect.", "F₂ and O₂ are taken as no richer than at 1000 K and 1 bar, and all else is at 0 K. With the Fermi level less than 3.04 eV below the conduction-band bottom its energy is below zero, so it would form until it had pushed the Fermi level back.", "Only the nearest neighbours are listed, so longer bonds may be left out. HSE06 often makes so wide a gap too narrow, by a few tenths of an eV or, in the widest, by over 2 eV, so levels may lie further from one edge or both than is given, and one just inside the true gap may be missed. The edges' error also passes into the formation energies of charged states, and of those with a shallow or localised carrier."]}, "run_times": {"this_property": ["Our DFT code, r²SCAN single point (28 atoms, 36 k-points): 16 s on 4 vCPUs (AMD EPYC).", "Our DFT code, HSE06 single point with band energies (28 atoms, 18 k-points, bands at 2 k-points): 96 s on 16 vCPUs (Intel Xeon).", "Our DFT code, r²SCAN single point with band energies (28 atoms, 64 k-points, bands at 4 k-points): 31 s on 4 vCPUs (AMD EPYC).", "Our DFT code, r²SCAN DFPT Γ-point phonons, permittivity and Born charges with their ground state (28 atoms, 36 k-points, further k-points of its own for the field's response): 82 s on 16 vCPUs (Intel Xeon).", "pydefect, finite-size charge corrections, 17 runs: 2 to 3 s each on 4 vCPUs (AMD EPYC), summing to 41 s.", "Its runs, timed or not, include those on the perfect crystal, and any on an element, but not those behind its hull of competing phases."]}}